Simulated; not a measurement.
{"step": "Rh(acac)3* → Rh(CH3C(O)CHC(CH2)O)(acac)2* + H*", "covered_by": "H*, 18 in the cell, or 10.1 a nm²", "abbreviations": {"acac": "acetylacetonate, C5H7O2"}, "face": "Rh(211)", "about": "Part of a network of reactions for the thermal atomic layer deposition of Rh on itself. The slab was cut from the crystal at rev-vdW-DF2's lattice (a = 3.811 Å), and is 8.4 Å thick, with its lowest 50% of atoms held. It has (111) terraces three atoms wide, between (100) steps. In rev-vdW-DF2's tests of this slab with Cl, CO and an adatom, a finer k-mesh than the energies' moved an energy of adsorption by up to 0.02 eV (1.3%), a wider cell (where the site was the same) by 0.006 eV (0.4%), and more held layers by 0.03 eV (1.7%), where the percentages are of those energies' mean size. The clean slab has no moment in rev-vdW-DF2, but r²SCAN+rVV10 has a magnetic state that is 2 meV an atom lower, which isn't used.", "method": "Plane-wave PAW DFT in our DFT code. rev-vdW-DF2 made the structures and vibrations, from starts that learned potentials proposed, and r²SCAN+rVV10, optB88-vdW and RPBE are single points on those structures. optB88-vdW is close kin to rev-vdW-DF2, so their agreement shows little. RPBE has no dispersion, so it binds large fragments too weakly, to the slab and to each other. A star marks what is adsorbed. Energies are electronic, with no zero-point energy unless they say so. PET-MAD ran with D3 dispersion. The slab is Rh120, with its lowest 60 atoms held, in a cell of 1.78 nm² by 30 Å, with a dipole correction. Its k-mesh is 2×2 shifted for structures and 2×2 shifted for energies, which are extrapolated from a Gaussian smearing of 0.2 eV. Each energy had a search for lower electronic states. rev-vdW-DF2's also tested for a magnet, and the other methods have spin only where it found one. In a bond or a structure the slab's atoms are marked (s) and the layer's (l), and z is from the slab's highest atom under the layer alone. Atoms count as bonded within 1.22 times the sum of their covalent radii plus 0.1 Å, and hollows of different stacking aren't told apart. Wavenumbers are with the slab held still, so by the reduced mass the stretch of a bond to one of its atoms is too low, by up to about half where that atom is much the lighter. The layer is held still too, so the stretch of a heavy atom's bond to one of its light atoms can be several times too low. The layer's copies are spectators, and whatever the equation names is added to them. Every structure has that same count, which stay whole on the slab but are arranged anew, and its energy is taken against the layer alone, as its own search arranged it, which needn't be the lowest way. What is added can squeeze the spectators into the rest of a small cell, which can cost more than on a wide face at this coverage. Only a metal atom that is added, bare or in a complex, may bond to spectators, and not if one of its ligands is their like. Any other bond to one counts as another species, and so as another step. Whether such a layer would form, or last at a process's temperature, isn't tested here. Each reactant and product is at its lowest found, in a cell of its own with the whole layer. But Rh(acac)3* was sought by landing the free molecule, so a lower form may lie behind a barrier. A path may pass through such a form, and the values still count from the given one.", "the_layer_alone_in_rev-vdW-DF2": {"copies_by_their_bonds": {"H to 2 Rh": 10, "H to 3 Rh": 8}}, "search": "The learned potential PET-MAD began 18 scans and 40 guesses with the bonds half made, tried tops in 64 further arrangements of the spectators, and refined the lowest. DFT tried 3 of its lowest paths, and a lower one may exist. Moves between sites, of the spectators too, are taken to be faster than the step.", "known_errors": ["Against 15 barriers of small molecules on Ru, Rh, Ir and NiAl, derived from measurements (three are those of functionals that match molecular beams, one of them RPBE), the mean absolute error was 0.41 eV (46% of the mean size) in rev-vdW-DF2, 0.50 (55%) in r²SCAN+rVV10, 0.35 (39%) in optB88-vdW and 0.16 (18%) in RPBE. On average rev-vdW-DF2 put the 7 from the gas 0.56 eV (77%) too low, the 5 splittings on the surface 0.29 eV (31%) too low and the 3 recombinations 0.28 eV (22%) too high. In rev-vdW-DF2, 29 differences between them of over 0.2 eV (0.87 on average) were 58% off, and 86% had the right sign. So rev-vdW-DF2 missed our pass mark (0.2 eV and 25%, with differences under 50% off and 85% right in sign). RPBE met it. Trends between faces are barely tested. No measured case had a halogen, a precursor or a large ligand, or was on Mo or a silicide.", "In all 26 whole reactions that were checked against tabulated enthalpies (of metal halides, carbonyls and RuO₄), all four methods put the way from the gaseous precursor to the film too far uphill, by a mean 1.6 to 1.9 eV a molecule (47% to 57% of the mean size). Their spread doesn't show this error, and how it's shared among the steps is unknown.", "That check is of clean faces. Among spectators only two values were checked, water's binding among O on Ru and CO's barrier to burning among O on Rh (with 0.44 of a layer, against the measured 0.5), and the mean absolute error was 0.18 eV (20% of the mean size) in rev-vdW-DF2, 0.33 (37%) in r²SCAN+rVV10, 0.18 (21%) in optB88-vdW and 0.27 (30%) in RPBE. These are too few for a pass.", "A lower arrangement may exist. A fragment that is no step's reactant has seldom had such a start.", "Of 161 random states and tops on covered faces, a search twice as long from another seed found one lower by over 0.1 eV for 29 (18%), by 1.12 eV at most, and only a higher one for 25. It found one for 1 of the 2 that had none.", "In 14 random cases with no spin in the narrower cells, VASP's r²SCAN+rVV10 gave the saddles' heights over their two ends within 0.008 eV of this program's on average (1.0% of their mean size), and 0.04 eV at worst."], "outcome": "The top is a saddle that was converged on DFT's forces, with a negative curvature along its mode. DFT relaxations from its two sides gave the structures before and after it. Those could stop at 0.05 eV/Å, so either may be a shelf and no true minimum.", "top_above_the_reactants_eV": {"covered": {"rev-vdW-DF2": 0.63, "r²SCAN+rVV10": 0.6, "optB88-vdW": 0.71, "RPBE": 0.82, "range": "0.22 eV, 32% of their mean size (0.11 eV without RPBE)"}, "clean": {"rev-vdW-DF2": 0.41, "r²SCAN+rVV10": 0.23, "optB88-vdW": 0.62, "RPBE": 1.32}}, "top_above_the_free_molecule_eV": {"covered": {"rev-vdW-DF2": -1.5, "r²SCAN+rVV10": -2.25, "optB88-vdW": -1.47, "RPBE": 1.73, "range": "3.98 eV, 229% of their mean size (0.78 eV without RPBE)", "signs": "differ, but only by RPBE's"}, "clean": {"rev-vdW-DF2": -2.41, "r²SCAN+rVV10": -3.26, "optB88-vdW": -2.36, "RPBE": 1.34}}, "rise_of_the_top_from_the_clean_face_eV": {"rev-vdW-DF2": 0.91, "r²SCAN+rVV10": 1.01, "optB88-vdW": 0.89, "RPBE": 0.39, "range": "0.62 eV, 78% of their mean size (0.12 eV without RPBE)", "signs": "agree"}, "rates": {"about": "By transition-state theory, at kT/h over the highest in free energy of the top and the two sides, with no tunnelling, diffusion or count of equivalent paths. Where two fragments meet, a constant is per site, and is to be multiplied by both coverages. The adsorbate's atoms vibrate harmonically on a rigid slab, with imaginary modes and those under 50 cm⁻¹ raised to that, which understates the entropy of what is loosely bound. They leave out the layer's own vibrations and the entropy of its arrangements. The products apart have no energy here, so no rise to them is counted.", "°C": [200, 300, 400], "forward": {"rev-vdW-DF2_zero_point_change_to_the_top_eV": -0.15, "rev-vdW-DF2_prefactor_over_the_top_at_300_°C_per_s": "5.2e+12", "log10_rate_constant_per_s": {"rev-vdW-DF2": [7.6, 8.5, 9.2], "r²SCAN+rVV10": [7.9, 8.7, 9.4], "optB88-vdW": [6.7, 7.8, 8.6], "RPBE": [5.5, 6.8, 7.7], "range": [2.4, 1.9, 1.7], "range_without_RPBE": [1.2, 0.9, 0.8]}}, "from_the_gas": {"about": "Of an ideal gas that is trapped at every collision, and then either leaves or takes this step, on 15 sites a nm². It assumes a free way to where the path begins, which may be a ready hole in the layer, so the real chance may be orders of magnitude lower.", "collisions_per_site_and_s_at_10_Pa": [4000.0, 3700.0, 3400.0], "log10_chance_per_collision_if_the_way_in_is_free": {"rev-vdW-DF2": [0.0, 0.0, 0.0], "r²SCAN+rVV10": [0.0, 0.0, 0.0], "optB88-vdW": [0.0, 0.0, 0.0], "RPBE": [-25.8, -22.8, -20.6], "range": [25.8, 22.8, 20.6], "range_without_RPBE": [0.0, 0.0, 0.0]}}}, "in_rev-vdW-DF2": {"apart": {"Rh(acac)3*": "C to 1 Rh (×3); O to 1 Rh", "H*": "H to 2 Rh"}, "along_the_path": {"before": {"eV_against_the_top_on_the_structures_mesh": -0.06, "parting_C30–H33_Å": 1.18, "bonded": "C to 1 Rh (×4); H to 1 Rh; O to 1 Rh"}, "top": {"eV_against_the_top_on_the_structures_mesh": 0.0, "parting_C30–H33_Å": 1.42, "bonded": "C to 1 Rh (×4); H to 1 Rh; O to 1 Rh"}, "after": {"eV_against_the_top_on_the_structures_mesh": -0.43, "parting_C30–H33_Å": 2.37, "bonded": "C to 1 Rh (×4); H to 3 Rh; O to 1 Rh"}}, "at_the_top": {"bonds_to_the_slab_Å": {"C22–Rh(s)": [2.27], "C30–Rh(s)": [2.25], "H33–Rh(s)": [1.73], "C34–Rh(s)": [2.21], "O35–Rh(s)": [2.13], "C36–Rh(s)": [2.2]}, "own_bonds_Å": {"C2–C6": 1.51, "Rh1–O7": 2.0, "C6–O7": 1.28, "C6–C8": 1.4, "C8–C10": 1.41, "C10–C11": 1.51, "Rh1–O15": 2.0, "C10–O15": 1.28, "C16–C20": 1.5, "Rh1–O21": 2.01, "C20–O21": 1.27, "C20–C22": 1.44, "C22–C24": 1.45, "C24–C25": 1.5, "Rh1–O29": 2.01, "C24–O29": 1.27, "C30–C34": 1.45, "Rh1–O35": 2.01, "C34–O35": 1.37, "C34–C36": 1.47, "C36–C38": 1.45, "C38–C39": 1.5, "Rh1–O43": 2.02, "C38–O43": 1.27}, "bader_charge_e": 0.05, "bader_charges_e": {"Rh1": 1.42, "C2": 0.02, "C6": 0.73, "O7": -1.06, "C8": -0.05, "C10": 0.75, "C11": 0.02, "O15": -1.04, "C16": 0.01, "C20": 0.78, "O21": -1.04, "C22": -0.14, "C24": 0.78, "C25": 0.01, "O29": -1.04, "C30": -0.08, "C34": 0.51, "O35": -1.01, "C36": -0.1, "C38": 0.79, "C39": 0.02, "O43": -1.04}, "work_function_eV": {"the_layer_alone": 5.7, "with_it": 4.02}, "wavenumbers_cm-1": "701i 8 28 35 45 53 65 71 75 83 91 97 115 123 131 150 164 172 186 193 200 216 220 233 241 249 256 259 264 289 297 309 330 332 348 383 412 418 429 440 448 458 521 529 543 548 597 613 631 645 652 658 682 685 703 772 784 797 863 887 905 922 924 927 941 981 994 995 1004 1004 1011 1013 1013 1018 1019 1035 1057 1143 1162 1193 1219 1228 1239 1257 1333 1340 1345 1348 1349 1381 1383 1397 1400 1402 1404 1407 1412 1421 1422 1425 1427 1431 1454 1462 1473 1508 1512 1513 1540 2922 2925 2933 2945 2955 2959 2987 2998 3001 3010 3011 3013 3017 3017 3018 3038 3056 3056 3089 3114", "to_the_nearest_spectators_Å": ["H33–H(l) 2.48", "H37–H(l) 2.56", "H23–H(l) 2.64"], "structure_Å": "Rh1 0.00 0.00 3.60; C2 -2.77 -2.35 5.83; H3 -2.89 -2.53 6.91; H4 -3.71 -1.94 5.43; H5 -2.59 -3.31 5.32; C6 -1.64 -1.40 5.54; O7 -1.44 -1.21 4.29; C8 -0.93 -0.81 6.59; H9 -1.22 -1.09 7.60; C10 0.13 0.12 6.49; C11 0.77 0.65 7.74; H12 0.65 1.74 7.77; H13 1.85 0.44 7.71; H14 0.34 0.21 8.65; O15 0.63 0.59 5.41; C16 -2.41 3.44 2.82; H17 -3.26 2.90 2.36; H18 -2.23 4.35 2.25; H19 -2.70 3.69 3.85; C20 -1.21 2.54 2.86; O21 -1.37 1.47 3.53; C22 0.03 2.96 2.26; H23 0.09 4.05 2.11; C24 1.31 2.34 2.49; C25 2.56 3.15 2.31; H26 2.86 3.52 3.31; H27 3.37 2.53 1.92; H28 2.40 4.02 1.65; O29 1.49 1.15 2.91; C30 -2.40 -2.12 1.50; H31 -2.74 -3.12 1.78; H32 -3.04 -1.31 1.88; H33 -3.01 -2.01 0.22; C34 -0.98 -1.85 1.62; O35 -0.63 -0.53 1.76; C36 0.00 -2.87 2.01; H37 -0.40 -3.89 2.03; C38 1.03 -2.66 3.00; C39 1.90 -3.81 3.41; H40 1.81 -3.94 4.50; H41 2.95 -3.58 3.19; H42 1.63 -4.74 2.89; O43 1.26 -1.58 3.64; Rh(s) -0.08 2.41 0.06; Rh(s) -1.45 -2.02 -0.53; Rh(s) 0.50 -0.21 -0.01; Rh(s) 1.06 -2.91 0.08; H(l) -5.22 -2.81 1.02; H(l) -0.20 -5.92 0.47; H(l) -0.38 6.41 1.01"}}, "notes": ["In RPBE the reactant lies above the free molecule at this structure, so barriers and rates from that state mean little there."], "doubts": ["The barrier to getting through the layer from the gas has no estimate here, and may be what limits this step."], "run_times": ["a search for a fragment's layers with the learned potential PET-MAD (162 atoms): 3,652 s on 16 vCPUs (AMD EPYC).", "anneals by molecular dynamics, and relaxations with a learned potential, and not DFT (138 atoms): 184 s on one shared H100.", "relaxations with a learned potential, and not DFT (138 atoms): 1 s on one shared H100.", "rev-vdW-DF2 relaxation of a slab in our DFT code, 4 runs (138 atoms): 109 to 447 s each on 16 vCPUs (AMD EPYC, Intel Xeon).", "rev-vdW-DF2 single point on a slab in our DFT code, with a search for lower electronic states, 4 runs (138 to 181 atoms): 195 to 1,628 s each on 16 vCPUs (AMD EPYC, Intel Xeon).", "a search for a fragment's poses with the learned potential PET-MAD (163 atoms): 2,488 s on 16 vCPUs (AMD EPYC).", "a search for a step's saddles with the learned potential PET-MAD, 2 runs (163 to 181 atoms): 1,863 to 3,015 s each on 16 vCPUs (AMD EPYC, Intel Xeon).", "a search for a fragment's poses among spectators with the learned potential PET-MAD (181 atoms): 1,190 s on 16 vCPUs (AMD EPYC).", "rev-vdW-DF2 search for a saddle and its ends in our DFT code, with the learned potential PET-MAD choosing the steps (181 atoms): 5,469 s on 16 vCPUs (Intel Xeon).", "r²SCAN+rVV10 single point on a slab in our DFT code, with a search for lower electronic states, 2 runs (138 to 181 atoms): 409 to 480 s each on 16 vCPUs (Intel Xeon).", "optB88-vdW single point on a slab in our DFT code, with a search for lower electronic states, 2 runs (138 to 181 atoms): 107 to 137 s each on 16 vCPUs (AMD EPYC, Intel Xeon).", "RPBE single point on a slab in our DFT code, with a search for lower electronic states, 2 runs (138 to 181 atoms): 61 to 78 s each on 16 vCPUs (AMD EPYC).", "rev-vdW-DF2 force constants of an adsorbate by finite differences in our DFT code, 8 runs (181 atoms): 2,282 to 5,490 s each on 16 vCPUs (AMD EPYC, Intel Xeon)."]}